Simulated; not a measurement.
{"formula": "Li2P3", "space_group": "C2/m", "property": "relaxed structure and formation energy", "method": {"name": "r²SCAN", "program": "dft", "known_error": "On compounds other than oxides and halides in our tests, it missed measured formation enthalpies by 0.06 eV per atom and volumes by 1.6% on average. Its competing phases and elements may have used any of our builds. Put on one zero, their energies agreed within 0.13 meV per atom in nine of ten, but about one magnetic run in fifty ended in another state."}, "notes": ["A learned potential took the relaxation's first steps, and DFT finished it. No distortion of lower symmetry was looked for, except any that an order of spins or orbitals brings, so the crystal may be unstable against one.", "The hull is built from a list of measured and predicted phases of these elements, in the same method. Most of those were relaxed by a learned potential and then loosely by DFT, which in a few left the potential's cell as it was.", "A label such as Li1 counts that element's sites, in the structure's order.", "The formation energy is relative to bcc Li and black P (measured enthalpies usually start from red P or else from white P, which lies higher)."], "values": {"formation_energy_eV_per_atom": -0.521, "energy_above_hull_meV_per_atom": 8, "cohesive_energy_eV_per_atom": 3.18, "band_gap_eV": 1.07, "gap_is_direct": false, "least_direct_gap_eV": 1.13, "density_g_per_cm3": 2.05, "volume_Å3_per_atom": 17.29, "magnetic_order": "none", "dimensions_of_bonding": 3, "is_polar": false, "nearest_neighbours_Å": {"P–P": 2.19, "Li–P": 2.53}, "neighbours": {"Li1": "4 P (2 at 2.53 and 2 at 2.64 Å) and 1 Li at 2.60 Å [LiP₄, with angles of 93, 98, 121 and 156°]", "Li2": "4 P (2 at 2.54 and 2 at 2.58 Å) [LiP₄ tetrahedron, angles 90 to 124°]", "P1": "3 P (2 at 2.20 and 1 at 2.23 Å) and 2 Li at 2.64 Å", "P2": "2 P at 2.19 and 2.20 Å (107° apart) and 3 Li (1 at 2.53, 1 at 2.54 and 1 at 2.58 Å)"}, "lowest_mixture_of_other_formulas": [{"formula": "LiP2", "space_group": "P2_1/c", "share_of_atoms": 0.6, "formation_energy_eV_per_atom": -0.474, "structure_is_by_analogy": true}, {"formula": "LiP", "space_group": "P2_1/c", "share_of_atoms": 0.4, "formation_energy_eV_per_atom": -0.612, "structure_is_from": "the Materials Project"}], "energy_above_that_mixture_meV_per_atom": 8}, "structure": {"cell": {"a": 5.937, "b": 14.093, "c": 4.523, "beta": 113.98}, "sites": [["Li", "4g", 0, 0.0922, 0], ["Li", "4h", 0, 0.2579, 0.5], ["P", "4i", 0.315, 0, 0.5091], ["P", "8j", 0.1761, 0.3712, 0.2125]], "relaxed_in": "r²SCAN", "before_relaxation": {"source": "a guess, made by putting other elements into another crystal's structure, and relaxing or resizing it with learned potentials", "space_group": "C2/m", "cell": {"a": 5.988, "b": 13.979, "c": 4.537, "beta": 114.01}, "sites": [["Li", "4g", 0, 0.0927, 0], ["Li", "4h", 0, 0.2576, 0.5], ["P", "4i", 0.3163, 0, 0.5104], ["P", "8j", 0.1758, 0.3709, 0.2077]]}}, "notes_on_the_results": {"notes": ["Through its 4 P, Li1 shares an edge with 1 Li, and corners with 4 Li (Li–P–Li 79 to 149°). Through its 4 P, Li2 shares edges with 2 Li, and corners with 4 Li (Li–P–Li 79 to 149°).", "Learned potentials relaxed some other structures of this formula and put them higher, and DFT didn't calculate them. The nearest are in space groups Fmmm and Fddd, and are estimated to lie about 140 and 140 meV per atom higher.", "The relaxed crystal is itself among the listed phases, one built by analogy with a form of Au₂P₃.", "No moments survive from a start with parallel spins.", "The band gap is indirect, from a point near k = (0.1, 0.25, −0.46) to a point near k = (0.16, 0, −0.38). At their nearest, the two edges' k-points lie 0.19 Å⁻¹ apart. The least direct gap lies at a point near k = (0.12, 0, −0.4). Here k is in the reciprocal axes of the conventional cell.", "At its size, the gap in r²SCAN is typically 20 to 40% too narrow, by our tests, and can be under half the real one."]}, "run_times": {"relaxation_and_ground_state": ["The learned potential PET-MAD, first guess at the structure, which DFT may not use (10 atoms): 13 s on 4 vCPUs (AMD EPYC).", "r²SCAN single point, 2 runs (10 atoms): 9 s (63 k-points, spin-polarised) and 12 s (256 k-points) on 4 vCPUs (Intel Xeon).", "r²SCAN relaxation (10 atoms, 63 k-points, 6 steps): 9 s on 4 vCPUs (AMD EPYC).", "r²SCAN single point with band energies (10 atoms, 63 k-points, bands at 118 k-points): 6 s on 16 vCPUs (Intel Xeon).", "r²SCAN single point with band energies, 3 runs (10 atoms, 63 k-points): from 7 s (bands at 15 k-points) to 9 s (bands at 40 k-points) on 4 vCPUs, summing to 25 s.", "Together these used 6.1 vCPU-minutes."]}}